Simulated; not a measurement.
{"formula": "BaMgRhGa2", "space_group": "P4/mmm", "property": "electric field gradients and quadrupole couplings", "method": {"name": "r²SCAN", "program": "dft", "known_error": "In our tests on 74 crystals, none a known magnet or with a U, 83 quadrupole couplings lay typically 10% from the measured ones, but small ones can be far off, and in four salts with nearly degenerate d orbitals Fe's Mössbauer splittings were mostly 1.6 to 3 times too large."}, "notes": ["The gradients are for atoms at rest. Vzz is the tensor's principal value of largest size. A coupling is the size of eQVzz/h, for the isotope's tabulated quadrupole moment Q (Stone, IAEA, INDC(NDS)-0833, 2021).", "The gradients are those of the magnetic state, whose order, uneven filling of the orbitals or slight distortion can give a site a gradient or an asymmetry that the structure's symmetry forbids. Where it makes a site's atoms differ, the largest is given. An NQR line leaves out the hyperfine field of that order, which would split it."], "caution": "Some of these results are doubtful; see the notes after them.", "values": {"sites": {"Ba": {"Vzz_1e21_V_per_m2": -0.12, "asymmetry": 0.0, "isotope": "137Ba", "quadrupole_coupling_size_MHz": 0.697, "highest_NQR_line_MHz": 0.349}, "Mg": {"Vzz_1e21_V_per_m2": -4.23, "asymmetry": 0.0, "isotope": "25Mg", "quadrupole_coupling_size_MHz": 20.4, "highest_NQR_line_MHz": 6.11}, "Rh": {"Vzz_1e21_V_per_m2": 1.5, "asymmetry": 0.0}, "Ga": {"Vzz_1e21_V_per_m2": -18.1, "asymmetry": 0.39, "Vzz_axis": "at right angles to c (towards a neighbouring Rh)", "isotope": "69Ga", "quadrupole_coupling_size_MHz": 74.8, "highest_NQR_line_MHz": 38.3}}}, "structure": {"cell": {"a": 4.853, "c": 4.994}, "sites": [["Ba", "1a", 0, 0, 0], ["Mg", "1c", 0.5, 0.5, 0], ["Rh", "1d", 0.5, 0.5, 0.5], ["Ga", "2e", 0, 0.5, 0.5]], "relaxed_in": "r²SCAN", "starting_structure": "a calculated one from the Alexandria database"}, "ground_state": {"method": "r²SCAN", "program": "dft", "energy_above_hull_meV_per_atom": 45, "magnetic_order": "ferromagnetic"}, "notes_on_the_results": {"notes": ["By Löwdin's projections, Ga's p orbital along the axis of Vzz holds 0.91 electrons, and the two across it 0.63 each on average. These counts move charge from anions to cations, so they compare only between sites with like neighbours, and to about 0.03 electron. In our tests such counts followed large changes of a gradient, but not always those of about 10%.", "At Ba, Mg and Rh, a coarser mesh of k-points may change the gradient by up to a quarter, or by 0.04 × 10²¹ V/m² where it is small.", "The remaining notes are on the crystal's structure and ground state.", "DFT often gives a metal weak moments that the real one lacks, so this one's may not be real."]}, "run_times": {"this_property": ["r²SCAN single point with electric field gradients (5 atoms, 3,168 k-points, spin-polarised): 40 s on 16 vCPUs (AMD EPYC).", "r²SCAN single point with electric field gradients (5 atoms, 1,568 k-points, spin-polarised): 75 s on 4 vCPUs (AMD EPYC).", "r²SCAN single point (5 atoms, 686 k-points, spin-polarised): 35 s on 4 vCPUs (AMD EPYC).", "Together these used 18 vCPU-minutes."]}}